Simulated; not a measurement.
{"formula": "Li2O", "space_group": "Fm-3m", "property": "Bader charges", "method": {"name": "r²SCAN, with Bader's analysis of the density", "program": "our DFT code", "known_error": "In our tests on over 100 crystals, our DFT code's and VASP's mean charges of an element differed by 0.01 e in the median, and by about 0.3 e at most, in perchlorates, where our DFT code's match a calculation with all the electrons."}, "notes": ["A Bader charge is not an oxidation state: in a salt it's usually smaller, and in an alloy it also counts how the atoms share the space.", "Our own script averages the atoms' charges, and gives any maximum of the density on a bond between two like atoms of a non-metal or metalloid to those atoms.", "The remaining notes are on the crystal's structure and ground state.", "The gap in r²SCAN is typically 20 to 30% too narrow, by our tests."], "values": {"mean_charges_e": {"Li": 0.87, "O": -1.73}, "mean_basin_volumes_Å3": {"Li": 2.9, "O": 18.2}}, "structure": {"cell": {"a": 4.573}, "sites": [["Li", "8c", 0.25, 0.25, 0.25], ["O", "4a", 0, 0, 0]], "relaxed_in": "r²SCAN", "starting_structure": "a measured one from the Crystallography Open Database"}, "ground_state": {"method": "r²SCAN", "program": "our DFT code", "energy_above_hull_meV_per_atom": 0, "magnetic_order": "none"}, "run_times": {"this_property": ["Our DFT code, r²SCAN single point with Bader charges (3 atoms, 12×12×12 k-mesh): 1 s on 4 vCPUs (Intel Xeon)."]}}